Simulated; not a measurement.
{"formula": "Li2Al2Si3O10·2H2O", "space_group": "Fdd2", "property": "electronic permittivity and Born charges", "method": {"name": "HSE06 perturbation theory, with the ions held, on the structure from r²SCAN", "program": "dft", "known_error": "In our tests of HSE06 on 19 crystals without moments, the electronic permittivity was typically 2% from the measured one, and at worst 35% too low, but no tested crystal was molecular or hydrogen-bonded."}, "notes": ["The indices and the reflectance, at normal incidence, hold well below the gap and above the vibrations, and the polarisability is by Clausius and Mossotti's relation. A single permittivity is a mean over directions, and the single index and the reflectance follow from the mean electronic permittivity. The principal indices are listed lowest first, and the birefringence is their spread.", "Tensors have x along a and y in the plane of a and b, and a Born tensor is that of the atom at its site's listed position, with a row for each direction of the field. An element's sites are numbered in the structure's order.", "The structure's stability wasn't tested in HSE06.", "The remaining notes are on the crystal's structure and ground state.", "The gap in r²SCAN is typically 20 to 30% too narrow, by our tests."], "values": {"electronic_permittivity": 2.21, "refractive_index": 1.49, "principal_refractive_indices": [1.482, 1.49, 1.492], "birefringence": 0.009, "reflectance_below_the_gap": 0.038, "electronic_polarisability_Å3_per_formula_unit": 18.1, "electronic_permittivity_tensor": [[2.2, 0, 0], [0, 2.22, 0], [0, 0, 2.23]], "born_charges_e": [{"site": "Li", "mean": 1.13, "tensor": [[1.2, 0.11, 0.13], [0.12, 1.16, 0.03], [0.11, 0.03, 1.02]]}, {"site": "Al", "mean": 2.6, "tensor": [[2.47, -0.37, -0.09], [-0.13, 2.7, -0.04], [0.04, 0.03, 2.64]]}, {"site": "H1", "mean": 0.55, "tensor": [[0.3, -0.18, -0.04], [-0.18, 0.77, 0.28], [-0.04, 0.26, 0.57]]}, {"site": "H2", "mean": 0.44, "tensor": [[0.46, -0.16, -0.1], [-0.14, 0.31, 0.01], [-0.1, 0.02, 0.53]]}, {"site": "Si1", "mean": 3.05, "tensor": [[2.82, -0.18, 0], [0.27, 2.83, 0], [0, 0, 3.5]]}, {"site": "Si2", "mean": 3.02, "tensor": [[3.09, 0.19, -0.09], [0.36, 2.9, 0.15], [-0.01, -0.01, 3.06]]}, {"site": "O1", "mean": -1.69, "tensor": [[-1.1, 0.28, -0.16], [0.18, -1.85, 0.31], [-0.21, 0.44, -2.11]]}, {"site": "O2", "mean": -0.93, "tensor": [[-0.78, 0.17, -0.01], [0.15, -0.95, -0.06], [-0.01, -0.05, -1.06]]}, {"site": "O3", "mean": -1.66, "tensor": [[-1.9, 0.32, -0.44], [0.25, -1.64, 0.1], [-0.49, 0.16, -1.44]]}, {"site": "O4", "mean": -1.66, "tensor": [[-1.93, 0.59, 0.15], [0.57, -1.83, -0.04], [0.13, -0.04, -1.21]]}, {"site": "O5", "mean": -1.67, "tensor": [[-1.7, -0.21, 0.57], [-0.32, -1.07, 0.27], [0.65, 0.28, -2.23]]}, {"site": "O6", "mean": -1.66, "tensor": [[-1.53, -0.11, -0.02], [-0.2, -1.91, -0.54], [-0.1, -0.57, -1.54]]}]}, "structure": {"cell": {"a": 17.453, "b": 18.71, "c": 6.459}, "sites": [["Li", "16b", 0.0294, 0.2051, 0], ["Al", "16b", 0.0362, 0.4074, 0.266], ["H", "16b", 0.0311, 0.3473, 0.8466], ["H", "16b", 0.0908, 0.3043, 0.7181], ["Si", "8a", 0, 0, 0.3795], ["Si", "16b", 0.1035, 0.0334, 0.0099], ["O", "16b", 0.0083, 0.428, 0.0146], ["O", "16b", 0.0387, 0.3028, 0.7694], ["O", "16b", 0.0428, 0.0929, 0.9316], ["O", "16b", 0.0628, 0.3182, 0.2852], ["O", "16b", 0.0771, 0.0054, 0.2387], ["O", "16b", 0.1082, 0.4663, 0.3507]], "relaxed_in": "r²SCAN", "starting_structure": "a calculated one from the Open Quantum Materials Database"}, "ground_state": {"method": "r²SCAN", "program": "dft", "energy_above_hull_meV_per_atom": 16, "magnetic_order": "none"}, "run_times": {"this_property": ["HSE06 single point (46 atoms, 12 k-points): 30 s on 16 vCPUs (AMD EPYC).", "HSE06 DFPT permittivity and Born charges with their ground state (46 atoms, 12 k-points, further k-points of its own for the field's response): 1.9 min on 32 vCPUs (Intel Xeon).", "Together these used 70 vCPU-minutes."]}}